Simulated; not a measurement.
{"formula": "Rb2UO2Se2", "space_group": "C2/m", "property": "relaxed structure and formation energy", "method": {"name": "r²SCAN+rVV10", "program": "dft", "known_error": "On compounds of Pa to Cm in our tests, with or without rVV10, it missed over 50 measured formation enthalpies by 0.07 to 0.08 eV per atom and 147 volumes by 2.2% on average. Its competing phases and elements may have used any of our builds. Put on one zero, their energies agreed within 0.13 meV per atom in nine of ten, but about one magnetic run in fifty ended in another state."}, "notes": ["A learned potential took the relaxation's first steps, and DFT finished it. No distortion of lower symmetry was looked for, except any that an order of spins or orbitals brings, so the crystal may be unstable against one.", "The values with spin–orbit coupling rest on a further run, with no atom moved. All the others leave it out. With Pa to Cm we haven't tested the coupling's effect on the formation energy against measurement, and it can differ much between functionals and between programs.", "The hull is built from a list of measured and predicted phases of these elements, in the same method. Most of those were relaxed by a learned potential and then loosely by DFT, which in a few left the potential's cell as it was.", "In our tests the cohesive energies of Th to Cm missed by up to 1 eV per atom.", "Our list of phases has no other structure of this formula, so none was compared.", "Uranium has no stable isotope, so this crystal is radioactive.", "The gap in r²SCAN+rVV10 is typically 20 to 30% too narrow, by our tests.", "With spin–orbit coupling a gap in r²SCAN+rVV10 is usually too narrow, so it needn't be nearer the real one than the gap without."], "structure": {"cell": {"a": 13.059, "b": 4.236, "c": 7.732, "beta": 120.48}, "sites": [["Rb", "4i", 0.1804, 0, 0.7055], ["U", "2a", 0, 0, 0], ["O", "4i", 0.1557, 0, 0.0688], ["Se", "4i", 0.4559, 0, 0.724]], "relaxed_in": "r²SCAN+rVV10", "before_relaxation": {"source": "a guess, made by putting other elements into another crystal's structure, and relaxing or resizing it with learned potentials", "space_group": "C2/m", "cell": {"a": 13.302, "b": 4.223, "c": 7.798, "beta": 120.38}, "sites": [["Rb", "4i", 0.1798, 0, 0.7067], ["U", "2a", 0, 0, 0], ["O", "4i", 0.1533, 0, 0.0638], ["Se", "4i", 0.4524, 0, 0.722]]}}, "values": {"formation_energy_eV_per_atom": -2.249, "energy_above_hull_meV_per_atom": 0, "cohesive_energy_eV_per_atom": 4.93, "band_gap_eV": 1.41, "gap_is_direct": false, "least_direct_gap_eV": 1.43, "density_g_per_cm3": 5.4, "volume_Å3_per_atom": 26.33, "magnetic_order": "none", "formation_energy_with_spin_orbit_eV_per_atom": -2.27, "band_gap_with_spin_orbit_eV": 1.1, "least_direct_gap_with_spin_orbit_eV": 1.12, "dimensions_of_bonding": 3, "is_polar": false, "nearest_neighbours_Å": {"U–O": 1.82, "U–Se": 2.85, "Rb–O": 2.88}, "neighbours": {"Rb": "3 O (2 at 2.88 and 1 at 2.99 Å) and 5 Se (1 at 3.53, 2 at 3.56 and 2 at 3.68 Å)", "U": "2 O at 1.82 Å (180° apart) and 4 Se at 2.85 Å [UO₂Se₄ octahedron, uneven bonds, angles 84 to 96°]", "O": "1 U at 1.82 Å and 3 Rb (2 at 2.88 and 1 at 2.99 Å)", "Se": "2 U at 2.85 Å (96° apart) and 5 Rb (1 at 3.53, 2 at 3.56 and 2 at 3.68 Å)"}, "lowest_mixture_of_other_formulas": [{"formula": "Rb2Se2", "space_group": "Pbam", "share_of_atoms": 0.571, "formation_energy_eV_per_atom": -1.117, "structure_is_by_analogy": true}, {"formula": "UO2", "space_group": "Cmce", "share_of_atoms": 0.429, "formation_energy_eV_per_atom": -3.712, "structure_is_from": "our own calculations"}], "energy_above_that_mixture_meV_per_atom": -20}, "notes_on_the_results": {"notes": ["Through its 2 O and 4 Se, U shares edges with 2 U. That count leaves out Rb.", "The formation energy is relative to bcc Rb, α-U, O₂ molecules and trigonal Se.", "The relaxed crystal is itself among the listed phases, one built by analogy with a form of Na₂UO₂Se₂.", "No moments survive from a start with parallel spins.", "The band gap is indirect, from the zone-boundary point k = (0, 0, 0.5) to the zone-boundary point k = (0.5, 0.5, −0.5). The least direct gap lies at the zone-boundary point k = (0, 0, 0.5). Here k is in the reciprocal axes of the conventional cell."]}, "run_times": {"relaxation_and_ground_state": ["The learned potential PET-OMat, first guess at the structure, which DFT may not use (7 atoms): 10 s on 4 vCPUs (Intel Xeon).", "r²SCAN+rVV10 single point, 3 runs (7 atoms): from 10 s (36 k-points) to 16 s (225 k-points) on 4 vCPUs, summing to 38 s.", "r²SCAN+rVV10 relaxation (7 atoms, 48 k-points, 6 steps): 1.9 min on 4 vCPUs (Intel Xeon).", "r²SCAN+rVV10 single point with band energies, 3 runs (7 atoms, 48 k-points): from 8 s (bands at 11 k-points) to 14 s (bands at 58 k-points) on 4 vCPUs (AMD EPYC), summing to 35 s.", "r²SCAN+rVV10+SOC single point with band energies, 2 runs (7 atoms, 36 k-points): 6 s (bands at 10 k-points) and 8 s (with a search for the band edges over many further k-points) on 16 vCPUs (AMD EPYC).", "Together these used 17 vCPU-minutes."]}}